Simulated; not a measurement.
{"material": "Nb₆C₅ on ZnO(10-10)", "family": "contacts to zinc oxide and gallium oxide", "design": {"semiconductor": "ZnO", "face": "(10-10)", "contact": "Nb6C5"}, "name": "Nb₆C₅ on ZnO(10-10)", "semiconductor": "ZnO", "semiconductor_face": "(10-10)", "contact": "Nb6C5", "contact_structure": "relaxed from COD 1536531", "contact_space_group": "C2/m", "spin": "none, so any magnetic order is left out", "terminating_element": null, "segregated_element": null, "method": "Periodic cells of alternating semiconductor and contact, each with two interfaces and its own orientation of the contact, which takes the strain. The learned potential PET-MAD chose each cell's endings and arrangement. Our DFT code then relaxed all but the semiconductor's middle in r²SCAN (PAW, 480 eV). A barrier joins r²SCAN's Fermi level to the bulk's HSE06 band edges through the electrostatic potential in that middle, with spin–orbit coupling in the valence edge. It and the interface energy are means of the cell's two interfaces. The interface energy is against the bulk semiconductor and the strained contact, whose strain energy is the learned potential's, at the chemical potentials given, which are in the middle of any range that is left free, and against the pure element for any added atoms. That with no reservoir has each cell at the potentials that favour it least, of those that the two crystals allow. A relaxation has settled once its forces are under 0.12 eV/Å and the next step promises under 0.03 eV, or once they are under 0.35 eV/Å and two steps have gained under 0.03 eV.", "check_against_measurements": {"summary": "This method failed its comparison with measurements on such contacts. Against published electron barriers of 28 contacts on ZnO and β-Ga₂O₃, it was 0.57 eV off (root mean square), and 0.28 eV too low on average. The difference between two contacts was 0.75 eV off, which is worse than the 0.25 eV of predicting none, as it makes barriers vary with the metal far more than measured ones do. Compounds and interface energies are unchecked. That comparison came before the search was made to favour stoichiometric faces, and a rerun of most of its cases was still worse than predicting none. The calculated gaps of ZnO and β-Ga₂O₃ are only 2.50 and 4.19 eV, against a measured 3.35 (as quoted in Allen's thesis, University of Canterbury, 2008) and 4.88 (as quoted by Mock et al., Physical Review B 96, 245205, 2017), so hole barriers are probably too low. So these values are this method's, and aren't known to be a real contact's.", "properties": {}}, "notes": ["every interface is clean and at 0 K; the search lets the outer 3 to 4 Å of each crystal mix, which for a reactive metal can take up most or all of the contact, as that may be only 11 Å thick", "the search is short and can miss the lowest arrangement, and the barriers have no image lowering or band bending", "the k-mesh is shifted to leave out the zone's centre, so states at a band's very edge aren't sampled; a negative barrier means that the Fermi level lies in the band, and its size is rough", "VASP supplied the band edges' small steps from the k-mesh to the true extrema, and the spin–orbit shift", "in choosing the cells, any more or less O than a stoichiometric face has was priced at whichever end of the semiconductor's range of chemical potentials favours it least"], "caution": "Some of these results are doubtful; see the notes after them.", "electron_barrier_eV": -0.16, "hole_barrier_eV": 2.66, "hse06_band_gap_eV": 2.5, "interface_energy_J_per_m2": -0.27, "interface_energy_with_no_reservoir_J_per_m2": 1.45, "values_are": "means over the cells", "cells_without_a_result": 0, "barrier_standard_error_eV": 0.14, "barrier_standard_error_is": "from the 0.27 eV by which such a contact's cells usually scatter", "chemical_potentials_against_the_elements_eV": {"Zn": -1.64, "O": -1.64, "Nb": -0.69, "C": -0.83}, "cells": [{"contact_face": "(11-1)", "contact_strains_percent": [2.5, -0.4], "area_angstrom2": 67.7, "formula": "C30Nb40O67Zn60", "electron_barrier_eV": -0.15, "hole_barrier_eV": 2.65, "interface_energy_J_per_m2": -0.42, "rough_electron_barriers_at_the_semiconductors_upper_and_lower_faces_from_the_field_in_its_middle_eV": [-0.23, -0.06], "k_mesh": [4, 4, 1], "largest_force_eV_per_angstrom": 0.091, "relaxation_settled": true, "thickest_mixed_layer_angstrom": 0.7, "contact_atoms": 70, "contact_atoms_over_3.6_angstrom_from_the_semiconductors": 34, "structure_from_the_learned_potential": {"lattice_angstrom": [[-6.478, 0.0, 0.0], [-3.239, -10.451, 0.0], [-1.629, -3.793, 35.385]], "species": ["Nb", "Nb", "Nb", "Nb", "C", "C", "C", "C", "Nb", "Nb", "Nb", "Nb", "C", "C", "C", "C", "Nb", "Nb", "Nb", "Nb", "O", "O", "O", "Zn", "O", "Zn", "Zn", "O", "Zn", "O", "O", "O", "Zn", "O", "O", "Zn", "O", "Zn", "Zn", "O", "O", "O", "O", "Zn", "Zn", "Zn", "Zn", "Zn", "O", "Zn", "O", "Zn", "O", "Zn", "O", "Zn", "O", "Zn", "O", "Zn", "O", "Zn", "O", "Zn", "O", "Zn", "O", "Zn", "O", "Zn", "O", "Zn", "O", "Zn", "O", "Zn", "O", "Zn", "O", "Zn", "O", "Zn", "O", "Zn", "O", "Zn", "O", "Zn", "O", "Zn", "O", "Zn", "O", "Zn", "O", "Zn", "O", "Zn", "O", "Zn", "O", "Zn", "O", "Zn", "O", "Zn", "O", "Zn", "O", "Zn", "O", "Zn", "Zn", "Zn", "Zn", "O", "O", "O", "O", "Zn", "Zn", "O", "O", "O", "O", "Zn", "Zn", "O", "Zn", "Zn", "O", "Zn", "Zn", "O", "O", "Zn", "O", "Zn", "Zn", "O", "O", "O", "Zn", "O", "O", "O", "Nb", "Nb", "Nb", "Nb", "C", "C", "O", "Nb", "Nb", "Nb", "Nb", "C", "C", "C", "C", "Nb", "Nb", "Nb", "Nb", "C", "C", "C", "C", "Nb", "Nb", "Nb", "Nb", "C", "C", "Nb", "Nb", "Nb", "Nb", "C", "C", "C", "C", "Nb", "Nb", "Nb", "Nb", "C", "C", "C", "C", "Nb", "Nb", "Nb", "Nb", "C", "C"], "cartesian_positions_angstrom": [[-5.641, -10.164, -13.742], [-8.781, -10.132, -13.717], [-7.157, -4.915, -13.724], [-4.028, -4.964, -13.72], [-3.975, -1.013, -13.04], [-5.594, -6.256, -13.019], [-0.725, -1.016, -13.023], [-2.354, -6.259, -13.021], [-5.571, -2.53, -12.461], [-7.211, -7.748, -12.45], [-2.352, -2.456, -12.367], [-3.974, -7.673, -12.322], [-5.579, -9.046, -11.684], [-7.225, -3.841, -11.694], [-8.817, -9.038, -11.671], [-3.979, -3.832, -11.649], [-2.341, -5.136, -11.095], [-7.199, -10.37, -11.065], [-5.65, -5.126, -11.05], [-3.95, -10.332, -11.042], [-2.325, -1.383, -10.531], [-7.218, -6.568, -10.552], [-5.576, -1.348, -10.547], [-3.682, -7.615, -9.548], [-3.866, -9.676, -9.229], [-6.803, -7.893, -9.258], [-2.78, -2.715, -9.227], [-7.086, -9.765, -9.194], [-5.98, -2.646, -9.223], [-2.512, -4.591, -9.192], [-5.723, -4.532, -9.173], [-3.274, -7.226, -7.613], [-3.315, -10.399, -7.508], [-6.467, -1.96, -7.505], [-3.235, -1.997, -7.51], [-3.151, -5.255, -7.448], [-6.501, -7.202, -7.494], [-6.39, -5.226, -7.449], [-3.316, -0.006, -7.445], [-8.197, -9.823, -6.528], [-4.949, -9.834, -6.526], [-1.516, -4.599, -6.517], [-4.746, -4.606, -6.511], [-4.863, -7.861, -6.567], [-8.161, -7.849, -6.56], [-1.587, -2.626, -6.513], [-4.837, -2.635, -6.505], [-1.616, -5.229, -4.643], [-8.104, -7.211, -4.71], [-4.854, -5.237, -4.641], [-4.857, -7.217, -4.712], [-8.102, -10.436, -4.653], [-4.856, -1.971, -4.684], [-4.86, -10.439, -4.651], [-1.618, -1.974, -4.686], [-3.239, -7.831, -3.74], [-3.239, -9.811, -3.74], [-6.478, -7.831, -3.74], [-6.478, -9.811, -3.74], [-6.478, -2.605, -3.74], [-6.478, -4.585, -3.74], [-3.239, -2.605, -3.74], [-3.239, -4.585, -3.74], [-6.478, -5.218, -1.87], [-6.478, -7.198, -1.87], [-3.239, -5.218, -1.87], [-3.239, -7.198, -1.87], [-6.478, -10.444, -1.87], [-3.239, -1.973, -1.87], [-3.239, -10.444, -1.87], [-6.478, -1.973, -1.87], [-8.097, -7.831, -0.935], [-8.097, -9.811, -0.935], [-4.858, -7.831, -0.935], [-4.858, -9.811, -0.935], [-4.858, -2.605, -0.935], [-4.858, -4.585, -0.935], [-1.619, -2.605, -0.935], [-1.619, -4.585, -0.935], [-4.858, -5.218, 0.935], [-4.858, -7.198, 0.935], [-1.619, -5.218, 0.935], [-8.097, -7.198, 0.935], [-4.858, -10.444, 0.935], [-1.619, -1.973, 0.935], [-8.097, -10.444, 0.935], [-4.858, -1.973, 0.935], [-6.478, -7.831, 1.87], [-6.478, -9.811, 1.87], [-3.239, -7.831, 1.87], [-3.239, -9.811, 1.87], [-3.239, -2.605, 1.87], [-3.239, -4.585, 1.87], [-6.478, -2.605, 1.87], [-6.478, -4.585, 1.87], [-3.239, -5.218, 3.74], [-3.239, -7.198, 3.74], [-6.478, -5.218, 3.74], [-6.478, -7.198, 3.74], [-3.239, -10.444, 3.74], [-6.478, -1.973, 3.74], [-6.478, -10.444, 3.74], [-3.239, -1.973, 3.74], [-4.855, -7.845, 4.625], [-4.869, -9.825, 4.696], [-8.093, -7.838, 4.632], [-8.107, -9.817, 4.689], [-1.624, -2.6, 4.679], [-1.609, -4.583, 4.686], [-4.863, -2.605, 4.657], [-4.847, -4.586, 4.686], [-1.729, -0.045, 6.526], [-4.982, -0.019, 6.52], [-7.972, -5.234, 6.519], [-4.727, -5.225, 6.524], [-4.753, -7.203, 6.496], [-7.976, -7.217, 6.51], [-4.971, -1.991, 6.551], [-1.73, -2.015, 6.598], [-6.35, -7.892, 7.372], [-3.14, -7.856, 7.375], [-3.367, -9.83, 7.493], [-6.349, -4.601, 7.498], [-6.591, -9.864, 7.501], [-3.106, -4.596, 7.504], [-3.382, -2.637, 7.505], [-6.564, -2.622, 7.519], [-2.843, -7.173, 9.194], [-3.698, -0.129, 9.269], [-6.033, -5.274, 9.27], [-6.087, -7.302, 9.247], [-2.695, -5.172, 9.305], [-0.378, 0.017, 9.319], [-6.796, -1.998, 9.389], [-3.79, -2.102, 9.398], [-7.766, -7.889, 9.999], [-8.482, -9.852, 10.248], [-4.452, -7.342, 10.266], [-2.037, -2.152, 10.28], [-4.368, -5.132, 10.369], [-7.56, -4.945, 10.396], [-2.052, 0.012, 10.43], [-5.367, -2.469, 10.707], [-4.001, -8.42, 11.801], [-2.454, -3.216, 11.831], [-7.164, -8.315, 11.849], [-5.696, -9.72, 12.309], [-7.22, -4.494, 12.322], [-4.159, -4.518, 12.318], [-8.72, -9.701, 12.347], [-3.992, -0.684, 12.83], [-5.666, -5.893, 12.875], [-2.399, -5.775, 12.933], [-2.505, -2.074, 13.61], [-4.129, -7.257, 13.628], [-5.538, -2.053, 13.629], [-7.105, -7.245, 13.701], [-7.244, -3.437, 14.215], [-8.854, -8.677, 14.22], [-4.028, -3.45, 14.264], [-5.617, -8.703, 14.276], [-7.237, -10.141, 14.884], [-5.634, -4.887, 14.898], [-4.0, -10.077, 14.994], [-2.38, -4.806, 15.044], [-5.62, -1.1, 15.584], [-7.244, -6.287, 15.627], [-3.993, -6.297, 15.612], [-2.383, -1.083, 15.61], [-0.815, -2.438, 16.181], [-2.434, -7.675, 16.197], [-3.948, -2.41, 16.262], [-5.559, -7.635, 16.26], [-2.376, -3.906, 16.98], [-3.992, -9.149, 16.943], [-7.291, -5.446, 17.638], [-5.672, -0.226, 17.618], [-3.934, -5.424, 17.695], [-2.311, -0.197, 17.682], [-0.75, -1.542, 18.294], [-2.372, -6.771, 18.3], [-5.607, -6.776, 18.307], [-3.992, -1.546, 18.303], [-2.369, -3.014, 18.867], [-3.99, -8.249, 18.853], [-5.606, -2.91, 19.072], [-7.22, -8.137, 19.072], [-5.603, -9.617, 19.641], [-3.983, -4.386, 19.64], [-7.228, -4.393, 19.646], [-8.847, -9.627, 19.625], [-4.042, -0.516, 20.266], [-5.656, -5.746, 20.266], [-0.696, -0.488, 20.328], [-2.318, -5.718, 20.328], [-5.599, -2.007, 20.974], [-7.216, -7.237, 20.974]]}, "structure_relaxed_in_r2scan": {"lattice_angstrom": [[-6.478, 0.0, 0.0], [-3.239, -10.451, 0.0], [-1.638, -3.855, 35.38]], "species": ["Nb", "Nb", "Nb", "Nb", "C", "C", "C", "C", "Nb", "Nb", "Nb", "Nb", "C", "C", "C", "C", "Nb", "Nb", "Nb", "Nb", "O", "O", "O", "Zn", "O", "Zn", "Zn", "O", "Zn", "O", "O", "O", "Zn", "O", "O", "Zn", "O", "Zn", "Zn", "O", "O", "O", "O", "Zn", "Zn", "Zn", "Zn", "Zn", "O", "Zn", "O", "Zn", "O", "Zn", "O", "Zn", "O", "Zn", "O", "Zn", "O", "Zn", "O", "Zn", "O", "Zn", "O", "Zn", "O", "Zn", "O", "Zn", "O", "Zn", "O", "Zn", "O", "Zn", "O", "Zn", "O", "Zn", "O", "Zn", "O", "Zn", "O", "Zn", "O", "Zn", "O", "Zn", "O", "Zn", "O", "Zn", "O", "Zn", "O", "Zn", "O", "Zn", "O", "Zn", "O", "Zn", "O", "Zn", "O", "Zn", "O", "Zn", "Zn", "Zn", "Zn", "O", "O", "O", "O", "Zn", "Zn", "O", "O", "O", "O", "Zn", "Zn", "O", "Zn", "Zn", "O", "Zn", "Zn", "O", "O", "Zn", "O", "Zn", "Zn", "O", "O", "O", "Zn", "O", "O", "O", "Nb", "Nb", "Nb", "Nb", "C", "C", "O", "Nb", "Nb", "Nb", "Nb", "C", "C", "C", "C", "Nb", "Nb", "Nb", "Nb", "C", "C", "C", "C", "Nb", "Nb", "Nb", "Nb", "C", "C", "Nb", "Nb", "Nb", "Nb", "C", "C", "C", "C", "Nb", "Nb", "Nb", "Nb", "C", "C", "C", "C", "Nb", "Nb", "Nb", "Nb", "C", "C"], "cartesian_positions_angstrom": [[-5.63, -10.091, -13.741], [-8.788, -10.088, -13.712], [-7.175, -4.871, -13.712], [-4.029, -4.894, -13.712], [-3.972, -0.967, -13.048], [-5.6, -6.184, -13.03], [-0.721, -0.963, -13.027], [-2.35, -6.2, -13.024], [-5.571, -2.481, -12.441], [-7.21, -7.716, -12.434], [-2.352, -2.427, -12.404], [-3.978, -7.651, -12.341], [-5.588, -9.025, -11.691], [-7.214, -3.8, -11.716], [-8.812, -9.019, -11.691], [-3.98, -3.801, -11.653], [-2.328, -5.089, -11.114], [-7.176, -10.346, -11.097], [-5.661, -5.099, -11.08], [-3.956, -10.303, -11.069], [-2.349, -1.35, -10.53], [-7.213, -6.552, -10.544], [-5.592, -1.337, -10.546], [-3.663, -7.68, -9.559], [-3.873, -9.707, -9.219], [-6.757, -7.873, -9.256], [-2.828, -2.696, -9.263], [-7.109, -9.726, -9.19], [-6.006, -2.638, -9.235], [-2.488, -4.567, -9.196], [-5.712, -4.517, -9.166], [-3.275, -7.227, -7.63], [-3.298, -10.404, -7.524], [-6.46, -1.97, -7.493], [-3.233, -1.995, -7.514], [-3.161, -5.252, -7.49], [-6.501, -7.188, -7.472], [-6.401, -5.21, -7.474], [-3.305, 0.006, -7.486], [-8.189, -9.826, -6.521], [-4.946, -9.835, -6.526], [-1.527, -4.598, -6.517], [-4.745, -4.605, -6.51], [-4.856, -7.861, -6.576], [-8.161, -7.852, -6.573], [-1.594, -2.627, -6.523], [-4.833, -2.638, -6.51], [-1.617, -5.231, -4.661], [-8.105, -7.213, -4.703], [-4.854, -5.238, -4.656], [-4.856, -7.219, -4.703], [-8.101, -10.438, -4.665], [-4.856, -1.973, -4.675], [-4.86, -10.439, -4.667], [-1.618, -1.975, -4.68], [-3.239, -7.831, -3.74], [-3.239, -9.811, -3.74], [-6.478, -7.831, -3.74], [-6.478, -9.811, -3.74], [-6.478, -2.605, -3.74], [-6.478, -4.585, -3.74], [-3.239, -2.605, -3.74], [-3.239, -4.585, -3.74], [-6.478, -5.218, -1.87], [-6.478, -7.198, -1.87], [-3.239, -5.218, -1.87], [-3.239, -7.198, -1.87], [-6.478, -10.444, -1.87], [-3.239, -1.973, -1.87], [-3.239, -10.444, -1.87], [-6.478, -1.973, -1.87], [-8.097, -7.831, -0.935], [-8.097, -9.811, -0.935], [-4.858, -7.831, -0.935], [-4.858, -9.811, -0.935], [-4.858, -2.605, -0.935], [-4.858, -4.585, -0.935], [-1.619, -2.605, -0.935], [-1.619, -4.585, -0.935], [-4.858, -5.218, 0.935], [-4.858, -7.198, 0.935], [-1.619, -5.218, 0.935], [-8.097, -7.198, 0.935], [-4.858, -10.444, 0.935], [-1.619, -1.973, 0.935], [-8.097, -10.444, 0.935], [-4.858, -1.973, 0.935], [-6.478, -7.831, 1.87], [-6.478, -9.811, 1.87], [-3.239, -7.831, 1.87], [-3.239, -9.811, 1.87], [-3.239, -2.605, 1.87], [-3.239, -4.585, 1.87], [-6.478, -2.605, 1.87], [-6.478, -4.585, 1.87], [-3.239, -5.218, 3.74], [-3.239, -7.198, 3.74], [-6.478, -5.218, 3.74], [-6.478, -7.198, 3.74], [-3.239, -10.444, 3.74], [-6.478, -1.973, 3.74], [-6.478, -10.444, 3.74], [-3.239, -1.973, 3.74], [-4.855, -7.845, 4.637], [-4.869, -9.826, 4.69], [-8.092, -7.838, 4.642], [-8.108, -9.818, 4.684], [-1.624, -2.601, 4.691], [-1.608, -4.584, 4.682], [-4.863, -2.606, 4.668], [-4.846, -4.587, 4.683], [-1.724, -0.047, 6.535], [-4.975, -0.022, 6.529], [-7.97, -5.231, 6.531], [-4.728, -5.223, 6.534], [-4.744, -7.199, 6.495], [-7.965, -7.211, 6.505], [-4.967, -1.992, 6.546], [-1.724, -2.016, 6.594], [-6.343, -7.893, 7.384], [-3.13, -7.861, 7.384], [-3.364, -9.829, 7.489], [-6.344, -4.598, 7.505], [-6.589, -9.862, 7.497], [-3.102, -4.592, 7.501], [-3.376, -2.631, 7.524], [-6.556, -2.617, 7.542], [-2.807, -7.164, 9.181], [-3.713, -0.117, 9.286], [-6.008, -5.268, 9.294], [-6.062, -7.301, 9.245], [-2.669, -5.16, 9.314], [-0.384, 0.033, 9.341], [-6.798, -1.978, 9.39], [-3.79, -2.087, 9.396], [-7.738, -7.862, 10.02], [-8.488, -9.812, 10.24], [-4.418, -7.324, 10.254], [-2.035, -2.125, 10.295], [-4.328, -5.17, 10.368], [-7.548, -4.947, 10.394], [-2.071, 0.027, 10.427], [-5.37, -2.444, 10.71], [-4.012, -8.416, 11.786], [-2.444, -3.223, 11.817], [-7.178, -8.303, 11.868], [-5.685, -9.716, 12.323], [-7.184, -4.45, 12.317], [-4.177, -4.495, 12.316], [-8.73, -9.666, 12.349], [-4.004, -0.676, 12.843], [-5.668, -5.893, 12.908], [-2.376, -5.786, 12.97], [-2.496, -2.076, 13.616], [-4.118, -7.283, 13.642], [-5.539, -2.029, 13.662], [-7.129, -7.225, 13.697], [-7.247, -3.432, 14.228], [-8.861, -8.675, 14.238], [-4.014, -3.445, 14.278], [-5.644, -8.686, 14.287], [-7.23, -10.12, 14.887], [-5.623, -4.873, 14.905], [-4.035, -10.047, 15.027], [-2.399, -4.81, 15.046], [-5.631, -1.081, 15.594], [-7.244, -6.267, 15.628], [-3.999, -6.268, 15.609], [-2.392, -1.054, 15.61], [-0.837, -2.41, 16.17], [-2.442, -7.65, 16.19], [-3.945, -2.382, 16.248], [-5.565, -7.619, 16.249], [-2.385, -3.921, 16.966], [-4.001, -9.158, 16.959], [-7.293, -5.466, 17.655], [-5.676, -0.246, 17.631], [-3.931, -5.435, 17.713], [-2.32, -0.213, 17.709], [-0.754, -1.552, 18.298], [-2.379, -6.784, 18.305], [-5.608, -6.782, 18.316], [-3.998, -1.549, 18.302], [-2.363, -3.015, 18.842], [-3.981, -8.246, 18.823], [-5.618, -2.904, 19.101], [-7.232, -8.141, 19.102], [-5.603, -9.594, 19.641], [-3.984, -4.37, 19.629], [-7.226, -4.384, 19.633], [-8.856, -9.619, 19.622], [-4.044, -0.516, 20.275], [-5.658, -5.739, 20.267], [-0.707, -0.472, 20.328], [-2.321, -5.703, 20.326], [-5.608, -2.0, 20.983], [-7.221, -7.226, 20.983]]}}, {"contact_face": "(13-1)", "contact_strains_percent": [2.2, -4.5], "area_angstrom2": 50.8, "formula": "C25Nb36O56Zn52", "electron_barrier_eV": -0.02, "hole_barrier_eV": 2.52, "interface_energy_J_per_m2": -0.12, "k_mesh": [4, 4, 1], "largest_force_eV_per_angstrom": 0.102, "relaxation_settled": true, "thickest_mixed_layer_angstrom": 0.0, "contact_atoms": 61, "contact_atoms_over_3.6_angstrom_from_the_semiconductors": 38, "structure_from_the_learned_potential": {"lattice_angstrom": [[-3.239, 5.226, 0.0], [-6.478, -5.226, 0.0], [-1.63, 0.348, 40.157]], "species": ["Nb", "Nb", "Nb", "Nb", "Nb", "Nb", "C", "C", "C", "C", "C", "Nb", "Nb", "Nb", "Nb", "Nb", "Nb", "O", "O", "O", "O", "Zn", "Zn", "Zn", "Zn", "Zn", "O", "O", "O", "Zn", "O", "O", "O", "Zn", "Zn", "O", "Zn", "Zn", "Zn", "O", "O", "O", "O", "O", "Zn", "Zn", "Zn", "Zn", "O", "Zn", "O", "Zn", "O", "Zn", "O", "Zn", "O", "Zn", "O", "Zn", "O", "Zn", "O", "Zn", "O", "Zn", "O", "Zn", "O", "Zn", "O", "Zn", "O", "Zn", "O", "Zn", "O", "Zn", "O", "Zn", "O", "Zn", "O", "Zn", "O", "Zn", "O", "Zn", "O", "Zn", "O", "Zn", "O", "Zn", "O", "Zn", "Zn", "Zn", "O", "O", "O", "O", "O", "Zn", "Zn", "Zn", "O", "Zn", "Zn", "O", "O", "O", "Zn", "O", "O", "O", "Zn", "Zn", "Zn", "Zn", "Zn", "O", "O", "O", "O", "Nb", "Nb", "Nb", "Nb", "Nb", "Nb", "C", "C", "C", "C", "C", "Nb", "Nb", "Nb", "Nb", "Nb", "Nb", "C", "C", "C", "C", "C", "Nb", "Nb", "Nb", "Nb", "Nb", "Nb", "C", "C", "C", "C", "C", "Nb", "Nb", "Nb", "Nb", "Nb", "Nb", "C", "C", "C", "C", "C"], "cartesian_positions_angstrom": [[-8.021, 0.11, -16.207], [-3.223, 2.657, -16.188], [-1.688, 0.06, -16.173], [-4.842, 0.1, -16.086], [-6.399, 2.661, -16.057], [-6.54, -2.594, -16.058], [-6.482, -0.79, -14.847], [-1.607, 1.827, -14.846], [-4.863, -3.404, -14.834], [-3.233, -0.785, -14.826], [-4.856, 1.812, -14.816], [-4.853, -1.587, -13.694], [-4.784, 3.626, -13.65], [-8.155, -1.61, -13.629], [-3.172, 1.028, -13.616], [-6.463, -4.282, -13.61], [-6.553, 0.911, -13.61], [-3.231, 2.794, -12.516], [-4.861, 0.125, -12.358], [-1.584, 0.136, -12.347], [-8.129, 0.101, -12.32], [-3.179, -2.371, -11.592], [-6.498, -2.402, -11.582], [-1.626, -0.07, -10.341], [-4.862, -0.052, -10.342], [-8.084, -0.128, -10.316], [-4.863, -2.094, -10.232], [-5.046, 3.178, -10.186], [-7.9, -2.097, -10.183], [-3.244, 2.585, -9.545], [-3.25, 0.6, -9.455], [-6.463, -4.726, -9.41], [-6.478, 0.542, -9.384], [-6.518, 2.473, -9.065], [-6.429, -2.794, -9.058], [-3.234, 3.154, -7.595], [-3.246, 0.024, -7.524], [-3.238, 5.119, -7.47], [-6.47, -0.051, -7.446], [-3.262, -1.962, -7.352], [-6.46, -2.015, -7.341], [-8.107, 0.588, -6.566], [-1.611, 0.589, -6.584], [-4.857, 0.63, -6.571], [-4.815, 2.611, -6.531], [-1.672, 2.567, -6.526], [-4.847, -2.669, -6.419], [-4.856, 0.024, -4.667], [-4.858, -1.953, -4.628], [-1.622, 0.005, -4.665], [-4.85, 3.248, -4.687], [-8.098, -0.012, -4.648], [-8.105, -1.99, -4.692], [-6.478, -2.605, -3.74], [-6.478, -4.585, -3.74], [-3.239, -2.605, -3.74], [-6.478, 0.64, -3.74], [-3.239, 2.62, -3.74], [-3.239, 0.64, -3.74], [-3.239, 0.008, -1.87], [-3.239, -1.973, -1.87], [-6.478, -5.218, -1.87], [-3.239, 3.253, -1.87], [-6.478, 0.008, -1.87], [-6.478, -1.973, -1.87], [-4.858, -2.605, -0.935], [-8.097, 0.64, -0.935], [-4.858, 2.62, -0.935], [-4.858, 0.64, -0.935], [-8.097, -2.605, -0.935], [-1.619, 0.64, -0.935], [-1.619, 0.008, 0.935], [-4.858, 3.253, 0.935], [-8.097, 0.008, 0.935], [-8.097, -1.973, 0.935], [-4.858, 0.008, 0.935], [-4.858, -1.973, 0.935], [-3.239, -2.605, 1.87], [-6.478, 0.64, 1.87], [-3.239, 2.62, 1.87], [-3.239, 0.64, 1.87], [-6.478, -2.605, 1.87], [-6.478, -4.585, 1.87], [-6.478, -5.218, 3.74], [-3.239, 3.253, 3.74], [-6.478, 0.008, 3.74], [-6.478, -1.973, 3.74], [-3.239, 0.008, 3.74], [-3.239, -1.973, 3.74], [-4.856, 2.638, 4.669], [-4.859, 0.66, 4.625], [-8.098, -2.605, 4.669], [-1.611, 0.637, 4.681], [-4.859, -2.622, 4.653], [-8.105, 0.625, 4.688], [-4.85, -0.058, 6.415], [-8.15, -0.044, 6.521], [-1.572, -0.001, 6.523], [-4.856, 3.243, 6.572], [-8.082, -2.022, 6.588], [-4.868, -2.026, 6.573], [-3.261, 0.654, 7.335], [-6.46, 0.598, 7.337], [-6.468, 2.562, 7.453], [-6.475, -2.717, 7.491], [-3.242, 2.639, 7.524], [-6.472, -4.682, 7.587], [-3.269, -0.14, 9.043], [-6.439, -0.186, 9.052], [-3.233, -2.066, 9.39], [-6.463, -2.112, 9.438], [-3.244, 3.21, 9.451], [-3.239, 5.194, 9.539], [-1.798, 0.558, 10.166], [-7.908, 0.532, 10.17], [-4.86, 0.516, 10.21], [-4.852, 2.549, 10.34], [-4.832, -2.727, 10.344], [-1.639, 2.532, 10.362], [-6.495, 0.223, 11.556], [-3.182, 0.222, 11.556], [-4.843, 2.882, 12.335], [-4.824, -2.326, 12.343], [-8.125, -2.376, 12.357], [-6.477, -5.002, 12.533], [-6.454, -3.182, 13.605], [-6.471, 2.072, 13.61], [-3.265, 2.023, 13.626], [-8.125, -0.62, 13.636], [-1.564, -0.648, 13.658], [-4.852, -0.606, 13.663], [-1.608, 1.169, 14.816], [-8.08, 1.181, 14.828], [-6.457, -1.435, 14.856], [-3.234, -1.456, 14.867], [-3.232, 3.772, 14.885], [-6.47, -4.915, 16.087], [-8.136, -2.295, 16.093], [-4.791, -2.265, 16.103], [-3.152, 0.314, 16.179], [-6.553, 0.265, 16.199], [-4.865, 2.939, 16.222], [-1.606, -0.544, 17.457], [-6.474, 2.067, 17.466], [-8.093, -0.539, 17.467], [-3.228, 2.077, 17.473], [-4.856, -0.533, 17.481], [-3.142, 3.889, 18.692], [-4.853, 1.188, 18.702], [-3.326, -1.388, 18.72], [-7.999, 1.216, 18.831], [-6.479, -1.37, 18.849], [-1.709, 1.158, 18.848], [-6.468, 0.358, 20.075], [-8.103, -2.257, 20.071], [-3.238, 0.363, 20.082], [-4.851, -2.243, 20.095], [-6.483, -4.859, 20.092], [-4.764, -0.428, 21.315], [-6.476, -3.132, 21.316], [-8.195, -0.49, 21.336], [-3.148, 2.116, 21.45], [-1.628, -0.465, 21.461], [-6.573, 2.063, 21.473], [-1.618, 1.26, 22.685], [-3.248, -1.357, 22.689], [-8.106, 1.266, 22.7], [-3.244, 3.881, 22.7], [-4.862, 1.271, 22.709]]}, "structure_relaxed_in_r2scan": {"lattice_angstrom": [[-3.239, 5.226, 0.0], [-6.478, -5.226, 0.0], [-1.608, 0.309, 40.152]], "species": ["Nb", "Nb", "Nb", "Nb", "Nb", "Nb", "C", "C", "C", "C", "C", "Nb", "Nb", "Nb", "Nb", "Nb", "Nb", "O", "O", "O", "O", "Zn", "Zn", "Zn", "Zn", "Zn", "O", "O", "O", "Zn", "O", "O", "O", "Zn", "Zn", "O", "Zn", "Zn", "Zn", "O", "O", "O", "O", "O", "Zn", "Zn", "Zn", "Zn", "O", "Zn", "O", "Zn", "O", "Zn", "O", "Zn", "O", "Zn", "O", "Zn", "O", "Zn", "O", "Zn", "O", "Zn", "O", "Zn", "O", "Zn", "O", "Zn", "O", "Zn", "O", "Zn", "O", "Zn", "O", "Zn", "O", "Zn", "O", "Zn", "O", "Zn", "O", "Zn", "O", "Zn", "O", "Zn", "O", "Zn", "O", "Zn", "Zn", "Zn", "O", "O", "O", "O", "O", "Zn", "Zn", "Zn", "O", "Zn", "Zn", "O", "O", "O", "Zn", "O", "O", "O", "Zn", "Zn", "Zn", "Zn", "Zn", "O", "O", "O", "O", "Nb", "Nb", "Nb", "Nb", "Nb", "Nb", "C", "C", "C", "C", "C", "Nb", "Nb", "Nb", "Nb", "Nb", "Nb", "C", "C", "C", "C", "C", "Nb", "Nb", "Nb", "Nb", "Nb", "Nb", "C", "C", "C", "C", "C", "Nb", "Nb", "Nb", "Nb", "Nb", "Nb", "C", "C", "C", "C", "C"], "cartesian_positions_angstrom": [[-8.014, 0.148, -16.236], [-3.24, 2.696, -16.19], [-1.707, 0.084, -16.164], [-4.829, 0.126, -16.073], [-6.384, 2.688, -16.05], [-6.568, -2.589, -16.028], [-6.502, -0.778, -14.87], [-1.626, 1.85, -14.824], [-4.868, -3.376, -14.82], [-3.234, -0.779, -14.803], [-4.866, 1.833, -14.805], [-4.871, -1.563, -13.707], [-4.745, 3.653, -13.66], [-8.225, -1.54, -13.661], [-3.198, 1.042, -13.634], [-6.459, -4.33, -13.607], [-6.555, 0.885, -13.625], [-3.233, 2.777, -12.498], [-4.847, 0.19, -12.346], [-1.632, 0.192, -12.361], [-8.102, 0.129, -12.285], [-3.188, -2.346, -11.607], [-6.558, -2.416, -11.61], [-1.624, -0.044, -10.374], [-4.859, -0.036, -10.361], [-8.075, -0.106, -10.324], [-4.843, -2.046, -10.186], [-5.045, 3.214, -10.167], [-7.894, -2.067, -10.146], [-3.244, 2.611, -9.59], [-3.245, 0.627, -9.457], [-6.462, -4.702, -9.408], [-6.47, 0.57, -9.372], [-6.516, 2.509, -9.065], [-6.395, -2.76, -9.074], [-3.232, 3.167, -7.579], [-3.244, 0.043, -7.554], [-3.237, 5.128, -7.502], [-6.465, -0.046, -7.472], [-3.257, -1.939, -7.326], [-6.453, -2.004, -7.323], [-8.103, 0.596, -6.566], [-1.607, 0.598, -6.584], [-4.854, 0.642, -6.57], [-4.812, 2.625, -6.538], [-1.668, 2.578, -6.541], [-4.842, -2.658, -6.42], [-4.854, 0.028, -4.687], [-4.858, -1.949, -4.612], [-1.623, 0.008, -4.686], [-4.85, 3.252, -4.671], [-8.098, -0.012, -4.668], [-8.104, -1.989, -4.681], [-6.478, -2.605, -3.74], [-6.478, -4.585, -3.74], [-3.239, -2.605, -3.74], [-6.478, 0.64, -3.74], [-3.239, 2.62, -3.74], [-3.239, 0.64, -3.74], [-3.239, 0.008, -1.87], [-3.239, -1.973, -1.87], [-6.478, -5.218, -1.87], [-3.239, 3.253, -1.87], [-6.478, 0.008, -1.87], [-6.478, -1.973, -1.87], [-4.858, -2.605, -0.935], [-8.097, 0.64, -0.935], [-4.858, 2.62, -0.935], [-4.858, 0.64, -0.935], [-8.097, -2.605, -0.935], [-1.619, 0.64, -0.935], [-1.619, 0.008, 0.935], [-4.858, 3.253, 0.935], [-8.097, 0.008, 0.935], [-8.097, -1.973, 0.935], [-4.858, 0.008, 0.935], [-4.858, -1.973, 0.935], [-3.239, -2.605, 1.87], [-6.478, 0.64, 1.87], [-3.239, 2.62, 1.87], [-3.239, 0.64, 1.87], [-6.478, -2.605, 1.87], [-6.478, -4.585, 1.87], [-6.478, -5.218, 3.74], [-3.239, 3.253, 3.74], [-6.478, 0.008, 3.74], [-6.478, -1.973, 3.74], [-3.239, 0.008, 3.74], [-3.239, -1.973, 3.74], [-4.855, 2.642, 4.688], [-4.859, 0.665, 4.609], [-8.099, -2.604, 4.686], [-1.61, 0.64, 4.668], [-4.859, -2.621, 4.671], [-8.105, 0.628, 4.676], [-4.85, -0.041, 6.416], [-8.154, -0.034, 6.529], [-1.572, 0.014, 6.533], [-4.859, 3.257, 6.573], [-8.079, -2.013, 6.586], [-4.871, -2.013, 6.572], [-3.259, 0.679, 7.31], [-6.465, 0.615, 7.312], [-6.472, 2.572, 7.478], [-6.476, -2.708, 7.518], [-3.242, 2.658, 7.547], [-6.472, -4.669, 7.578], [-3.286, -0.107, 9.041], [-6.437, -0.156, 9.05], [-3.242, -2.037, 9.382], [-6.467, -2.088, 9.435], [-3.236, 3.24, 9.448], [-3.243, 5.223, 9.582], [-1.805, 0.605, 10.143], [-7.906, 0.569, 10.157], [-4.866, 0.555, 10.147], [-4.852, 2.564, 10.334], [-4.838, -2.698, 10.371], [-1.633, 2.571, 10.401], [-6.492, 0.275, 11.566], [-3.154, 0.267, 11.567], [-4.858, 2.946, 12.283], [-4.86, -2.33, 12.345], [-8.077, -2.354, 12.374], [-6.495, -4.957, 12.565], [-6.445, -3.17, 13.667], [-6.477, 2.117, 13.6], [-3.279, 2.04, 13.64], [-8.152, -0.613, 13.685], [-1.539, -0.699, 13.696], [-4.849, -0.532, 13.657], [-1.605, 1.167, 14.822], [-8.083, 1.191, 14.842], [-6.468, -1.404, 14.857], [-3.235, -1.428, 14.883], [-3.213, 3.792, 14.936], [-6.481, -4.901, 16.122], [-8.147, -2.276, 16.111], [-4.785, -2.228, 16.09], [-3.134, 0.323, 16.194], [-6.58, 0.28, 16.223], [-4.858, 2.942, 16.25], [-1.605, -0.545, 17.478], [-6.474, 2.08, 17.464], [-8.088, -0.54, 17.493], [-3.214, 2.081, 17.501], [-4.865, -0.526, 17.486], [-3.127, 3.889, 18.704], [-4.858, 1.194, 18.699], [-3.346, -1.395, 18.716], [-7.982, 1.217, 18.852], [-6.462, -1.36, 18.868], [-1.719, 1.149, 18.875], [-6.461, 0.362, 20.094], [-8.097, -2.267, 20.067], [-3.24, 0.358, 20.093], [-4.85, -2.248, 20.117], [-6.48, -4.874, 20.094], [-4.764, -0.441, 21.311], [-6.482, -3.145, 21.31], [-8.202, -0.512, 21.338], [-3.146, 2.11, 21.467], [-1.628, -0.473, 21.488], [-6.588, 2.059, 21.475], [-1.601, 1.26, 22.697], [-3.252, -1.368, 22.672], [-8.091, 1.251, 22.688], [-3.231, 3.88, 22.706], [-4.861, 1.26, 22.708]]}}, {"contact_face": "(001)", "contact_strains_percent": [2.2, -4.7], "area_angstrom2": 50.8, "formula": "C30Nb42O52Zn46", "electron_barrier_eV": -0.21, "hole_barrier_eV": 2.71, "interface_energy_J_per_m2": -0.65, "rough_electron_barriers_at_the_semiconductors_upper_and_lower_faces_from_the_field_in_its_middle_eV": [-0.14, -0.29], "k_mesh": [6, 4, 1], "largest_force_eV_per_angstrom": 0.1, "relaxation_settled": true, "thickest_mixed_layer_angstrom": 0.0, "contact_atoms": 72, "contact_atoms_over_3.6_angstrom_from_the_semiconductors": 50, "structure_from_the_learned_potential": {"lattice_angstrom": [[0.0, 5.226, 0.0], [-9.716, 0.0, 0.0], [0.017, -1.542, 40.182]], "species": ["Nb", "Nb", "Nb", "Nb", "Nb", "Nb", "C", "C", "C", "C", "Nb", "Nb", "Nb", "Nb", "Nb", "Nb", "O", "O", "O", "O", "O", "O", "Zn", "Zn", "Zn", "Zn", "Zn", "O", "O", "O", "O", "O", "O", "Zn", "Zn", "Zn", "Zn", "O", "Zn", "O", "Zn", "O", "Zn", "O", "Zn", "O", "Zn", "O", "Zn", "O", "Zn", "O", "Zn", "O", "Zn", "O", "Zn", "O", "Zn", "O", "Zn", "O", "Zn", "O", "Zn", "O", "Zn", "O", "Zn", "O", "Zn", "O", "Zn", "O", "Zn", "O", "Zn", "O", "Zn", "O", "Zn", "O", "Zn", "O", "Zn", "Zn", "Zn", "O", "O", "O", "O", "O", "Zn", "Zn", "Zn", "O", "Zn", "Zn", "O", "O", "O", "Zn", "O", "O", "O", "Zn", "Zn", "Zn", "Zn", "Zn", "O", "O", "O", "O", "Nb", "Nb", "Nb", "Nb", "Nb", "Nb", "C", "C", "C", "C", "C", "C", "Nb", "Nb", "Nb", "Nb", "Nb", "Nb", "C", "C", "C", "C", "Nb", "Nb", "Nb", "Nb", "Nb", "Nb", "C", "C", "C", "C", "C", "C", "Nb", "Nb", "Nb", "Nb", "Nb", "Nb", "C", "C", "C", "C", "Nb", "Nb", "Nb", "Nb", "Nb", "Nb", "C", "C", "C", "C", "C", "C"], "cartesian_positions_angstrom": [[-6.54, 0.272, -13.622], [-1.693, 2.864, -13.611], [-0.018, 0.198, -13.591], [-8.042, 2.888, -13.577], [-3.182, 0.246, -13.563], [-4.865, 2.811, -13.565], [-8.11, 4.633, -12.33], [-3.252, 2.009, -12.277], [-1.63, 4.59, -12.278], [-6.466, 2.032, -12.263], [-6.435, 3.879, -11.127], [-9.71, 3.841, -11.1], [-4.819, 1.093, -11.094], [-8.094, 1.138, -11.098], [-1.673, 1.14, -11.057], [-3.256, 3.771, -10.972], [-4.924, 2.922, -9.927], [-1.508, 2.909, -9.907], [-8.12, 2.887, -9.836], [-3.258, 0.291, -9.746], [-9.713, 0.383, -9.637], [-6.466, 0.39, -9.632], [-6.397, 2.196, -8.796], [-0.056, 2.172, -8.756], [-3.243, 5.168, -7.682], [-6.45, 5.082, -7.472], [-0.026, 5.076, -7.46], [-3.239, 3.268, -7.442], [-6.484, 3.174, -7.227], [-9.707, 3.174, -7.198], [-8.095, 0.555, -6.641], [-1.632, 0.608, -6.668], [-4.848, 0.609, -6.663], [-4.713, 2.594, -6.476], [-1.769, 2.594, -6.47], [-8.087, 2.503, -6.334], [-4.848, 0.016, -4.704], [-4.86, 3.263, -4.646], [-1.63, 0.017, -4.704], [-1.619, 3.264, -4.642], [-8.097, 0.015, -4.646], [-8.096, 3.28, -4.594], [-6.478, 2.62, -3.74], [-6.478, 0.64, -3.74], [-3.239, 2.62, -3.74], [-3.239, 0.64, -3.74], [0.0, 2.62, -3.74], [0.0, 0.64, -3.74], [-3.239, 0.008, -1.87], [-3.239, 3.253, -1.87], [0.0, 0.008, -1.87], [0.0, 3.253, -1.87], [-6.478, 0.008, -1.87], [-6.478, 3.253, -1.87], [-4.858, 2.62, -0.935], [-4.858, 0.64, -0.935], [-1.619, 2.62, -0.935], [-1.619, 0.64, -0.935], [-8.097, 2.62, -0.935], [-8.097, 0.64, -0.935], [-1.619, 0.008, 0.935], [-1.619, 3.253, 0.935], [-8.097, 0.008, 0.935], [-8.097, 3.253, 0.935], [-4.858, 0.008, 0.935], [-4.858, 3.253, 0.935], [-3.239, 2.62, 1.87], [-3.239, 0.64, 1.87], [0.0, 2.62, 1.87], [0.0, 0.64, 1.87], [-6.478, 2.62, 1.87], [-6.478, 0.64, 1.87], [0.0, 0.008, 3.74], [0.0, 3.253, 3.74], [-6.478, 0.008, 3.74], [-6.478, 3.253, 3.74], [-3.239, 0.008, 3.74], [-3.239, 3.253, 3.74], [-1.619, 2.624, 4.644], [-1.62, 0.656, 4.617], [-8.092, 2.621, 4.674], [-8.088, 0.635, 4.693], [-4.863, 2.62, 4.673], [-4.867, 0.635, 4.692], [-1.619, 5.18, 6.409], [-8.012, 5.205, 6.531], [-4.943, 5.205, 6.53], [-1.617, 3.217, 6.555], [-8.064, 3.221, 6.588], [-4.888, 3.221, 6.588], [-9.724, 0.61, 7.323], [-3.232, 0.609, 7.324], [-3.248, 2.572, 7.44], [-9.704, 2.574, 7.443], [-6.476, 2.575, 7.572], [-6.476, 0.585, 7.625], [-0.031, 5.078, 9.048], [-3.207, 5.075, 9.048], [-3.223, 3.148, 9.381], [-0.009, 3.151, 9.385], [-6.474, 3.183, 9.498], [-6.475, 5.179, 9.559], [-8.285, 0.553, 10.176], [-4.664, 0.55, 10.184], [-1.621, 0.504, 10.22], [-1.617, 2.525, 10.313], [-4.843, 2.524, 10.348], [-8.106, 2.528, 10.355], [-9.665, 0.222, 11.567], [-3.261, 0.239, 11.569], [-1.622, 2.872, 12.31], [-4.846, 2.836, 12.346], [-8.098, 2.86, 12.35], [-6.488, 0.186, 12.475], [-6.479, 1.953, 13.581], [-0.014, 2.062, 13.621], [-4.929, 4.585, 13.622], [-1.616, 4.57, 13.658], [-3.218, 2.072, 13.666], [-8.029, 4.602, 13.67], [-4.844, 1.16, 14.826], [-1.62, 1.163, 14.828], [-0.005, 3.765, 14.855], [-6.478, 3.764, 14.859], [-8.105, 1.167, 14.855], [-3.232, 3.781, 14.869], [-3.237, 0.252, 16.093], [-0.083, 0.344, 16.092], [-6.39, 0.355, 16.102], [-4.937, 2.951, 16.113], [-8.097, 2.849, 16.115], [-1.536, 2.942, 16.133], [-4.84, 4.684, 17.453], [-9.698, 2.062, 17.457], [-1.639, 4.69, 17.456], [-6.496, 2.078, 17.456], [-3.235, 3.903, 18.773], [-8.092, 1.29, 18.775], [-4.95, 1.179, 18.783], [-0.094, 3.79, 18.788], [-1.527, 1.182, 18.833], [-6.383, 3.798, 18.832], [-3.24, 0.349, 20.047], [-8.097, 2.962, 20.048], [-9.714, 0.359, 20.069], [-4.857, 2.974, 20.069], [-1.613, 2.984, 20.088], [-6.469, 0.372, 20.088], [-3.326, 2.151, 21.307], [-8.183, 4.763, 21.307], [-9.618, 2.156, 21.35], [-4.759, 4.77, 21.351], [-1.62, 4.656, 21.362], [-6.478, 2.044, 21.362], [-3.218, 3.869, 22.679], [-8.076, 1.256, 22.679], [-0.013, 3.886, 22.68], [-4.87, 1.274, 22.682], [-1.614, 3.099, 24.004], [-6.471, 0.492, 24.005], [-3.333, 0.372, 24.016], [-8.192, 2.989, 24.009], [-9.617, 0.38, 24.042], [-4.755, 2.993, 24.045], [-1.623, 4.765, 25.264], [-6.472, 2.162, 25.263], [-8.092, 4.784, 25.275], [-3.229, 2.162, 25.284], [-9.71, 2.182, 25.296], [-4.844, 4.798, 25.299]]}, "structure_relaxed_in_r2scan": {"lattice_angstrom": [[0.0, 5.226, 0.0], [-9.716, 0.0, 0.0], [0.025, -1.561, 40.162]], "species": ["Nb", "Nb", "Nb", "Nb", "Nb", "Nb", "C", "C", "C", "C", "Nb", "Nb", "Nb", "Nb", "Nb", "Nb", "O", "O", "O", "O", "O", "O", "Zn", "Zn", "Zn", "Zn", "Zn", "O", "O", "O", "O", "O", "O", "Zn", "Zn", "Zn", "Zn", "O", "Zn", "O", "Zn", "O", "Zn", "O", "Zn", "O", "Zn", "O", "Zn", "O", "Zn", "O", "Zn", "O", "Zn", "O", "Zn", "O", "Zn", "O", "Zn", "O", "Zn", "O", "Zn", "O", "Zn", "O", "Zn", "O", "Zn", "O", "Zn", "O", "Zn", "O", "Zn", "O", "Zn", "O", "Zn", "O", "Zn", "O", "Zn", "Zn", "Zn", "O", "O", "O", "O", "O", "Zn", "Zn", "Zn", "O", "Zn", "Zn", "O", "O", "O", "Zn", "O", "O", "O", "Zn", "Zn", "Zn", "Zn", "Zn", "O", "O", "O", "O", "Nb", "Nb", "Nb", "Nb", "Nb", "Nb", "C", "C", "C", "C", "C", "C", "Nb", "Nb", "Nb", "Nb", "Nb", "Nb", "C", "C", "C", "C", "Nb", "Nb", "Nb", "Nb", "Nb", "Nb", "C", "C", "C", "C", "C", "C", "Nb", "Nb", "Nb", "Nb", "Nb", "Nb", "C", "C", "C", "C", "Nb", "Nb", "Nb", "Nb", "Nb", "Nb", "C", "C", "C", "C", "C", "C"], "cartesian_positions_angstrom": [[-6.55, 0.294, -13.635], [-1.712, 2.885, -13.635], [-0.019, 0.189, -13.6], [-8.016, 2.903, -13.572], [-3.154, 0.278, -13.542], [-4.866, 2.813, -13.559], [-8.087, 4.634, -12.299], [-3.245, 2.02, -12.262], [-1.621, 4.601, -12.278], [-6.475, 2.021, -12.246], [-6.34, 3.884, -11.146], [-9.728, 3.809, -11.1], [-4.836, 1.03, -11.106], [-8.175, 1.156, -11.12], [-1.611, 1.184, -11.063], [-3.264, 3.772, -11.006], [-4.922, 2.868, -9.934], [-1.517, 2.922, -9.868], [-8.11, 2.892, -9.836], [-3.235, 0.314, -9.783], [-9.728, 0.38, -9.615], [-6.49, 0.396, -9.672], [-6.42, 2.198, -8.81], [-0.049, 2.185, -8.749], [-3.234, 5.198, -7.72], [-6.458, 5.097, -7.486], [-0.03, 5.088, -7.486], [-3.24, 3.312, -7.41], [-6.484, 3.191, -7.239], [-9.704, 3.19, -7.193], [-8.097, 0.57, -6.642], [-1.631, 0.627, -6.667], [-4.852, 0.625, -6.678], [-4.721, 2.609, -6.482], [-1.765, 2.611, -6.471], [-8.082, 2.521, -6.334], [-4.846, 0.019, -4.723], [-4.862, 3.268, -4.639], [-1.631, 0.02, -4.719], [-1.618, 3.271, -4.63], [-8.098, 0.017, -4.658], [-8.095, 3.285, -4.584], [-6.478, 2.62, -3.74], [-6.478, 0.64, -3.74], [-3.239, 2.62, -3.74], [-3.239, 0.64, -3.74], [0.0, 2.62, -3.74], [0.0, 0.64, -3.74], [-3.239, 0.008, -1.87], [-3.239, 3.253, -1.87], [0.0, 0.008, -1.87], [0.0, 3.253, -1.87], [-6.478, 0.008, -1.87], [-6.478, 3.253, -1.87], [-4.858, 2.62, -0.935], [-4.858, 0.64, -0.935], [-1.619, 2.62, -0.935], [-1.619, 0.64, -0.935], [-8.097, 2.62, -0.935], [-8.097, 0.64, -0.935], [-1.619, 0.008, 0.935], [-1.619, 3.253, 0.935], [-8.097, 0.008, 0.935], [-8.097, 3.253, 0.935], [-4.858, 0.008, 0.935], [-4.858, 3.253, 0.935], [-3.239, 2.62, 1.87], [-3.239, 0.64, 1.87], [0.0, 2.62, 1.87], [0.0, 0.64, 1.87], [-6.478, 2.62, 1.87], [-6.478, 0.64, 1.87], [0.0, 0.008, 3.74], [0.0, 3.253, 3.74], [-6.478, 0.008, 3.74], [-6.478, 3.253, 3.74], [-3.239, 0.008, 3.74], [-3.239, 3.253, 3.74], [-1.619, 2.623, 4.652], [-1.619, 0.657, 4.608], [-8.091, 2.62, 4.683], [-8.087, 0.635, 4.688], [-4.864, 2.619, 4.682], [-4.868, 0.635, 4.687], [-1.62, 5.183, 6.409], [-8.007, 5.21, 6.541], [-4.949, 5.209, 6.538], [-1.618, 3.219, 6.554], [-8.063, 3.225, 6.587], [-4.892, 3.224, 6.585], [-9.723, 0.615, 7.312], [-3.234, 0.613, 7.309], [-3.252, 2.572, 7.448], [-9.702, 2.574, 7.452], [-6.477, 2.578, 7.588], [-6.477, 0.59, 7.634], [-0.04, 5.091, 9.051], [-3.21, 5.087, 9.049], [-3.234, 3.157, 9.371], [-0.004, 3.161, 9.378], [-6.475, 3.194, 9.5], [-6.476, 5.192, 9.606], [-8.298, 0.567, 10.182], [-4.656, 0.561, 10.193], [-1.627, 0.516, 10.196], [-1.621, 2.522, 10.289], [-4.845, 2.529, 10.364], [-8.105, 2.536, 10.369], [-9.678, 0.249, 11.59], [-3.251, 0.25, 11.594], [-1.633, 2.829, 12.266], [-4.861, 2.823, 12.348], [-8.066, 2.87, 12.352], [-6.501, 0.261, 12.51], [-6.462, 2.038, 13.602], [-0.024, 2.126, 13.624], [-4.958, 4.603, 13.654], [-1.608, 4.539, 13.666], [-3.202, 2.141, 13.69], [-8.007, 4.601, 13.714], [-4.822, 1.176, 14.831], [-1.634, 1.17, 14.815], [0.019, 3.801, 14.892], [-6.499, 3.794, 14.914], [-8.109, 1.18, 14.852], [-3.247, 3.797, 14.903], [-3.236, 0.249, 16.1], [-0.098, 0.368, 16.088], [-6.375, 0.367, 16.126], [-4.977, 2.973, 16.111], [-8.101, 2.85, 16.125], [-1.523, 2.981, 16.134], [-4.846, 4.682, 17.474], [-9.702, 2.072, 17.464], [-1.631, 4.698, 17.477], [-6.494, 2.091, 17.472], [-3.236, 3.924, 18.776], [-8.088, 1.3, 18.777], [-4.95, 1.175, 18.797], [-0.096, 3.783, 18.795], [-1.525, 1.175, 18.846], [-6.376, 3.792, 18.862], [-3.231, 0.359, 20.061], [-8.092, 2.97, 20.059], [-9.715, 0.363, 20.067], [-4.849, 2.981, 20.07], [-1.613, 2.983, 20.094], [-6.472, 0.372, 20.092], [-3.335, 2.162, 21.296], [-8.188, 4.775, 21.294], [-9.607, 2.166, 21.355], [-4.75, 4.783, 21.357], [-1.621, 4.653, 21.368], [-6.477, 2.042, 21.366], [-3.214, 3.86, 22.677], [-8.07, 1.248, 22.67], [-0.001, 3.888, 22.677], [-4.856, 1.274, 22.681], [-1.607, 3.109, 23.993], [-6.465, 0.498, 23.992], [-3.323, 0.355, 24.015], [-8.188, 2.972, 24.0], [-9.604, 0.368, 24.057], [-4.736, 2.972, 24.061], [-1.603, 4.77, 25.26], [-6.451, 2.165, 25.253], [-8.079, 4.774, 25.256], [-3.218, 2.159, 25.27], [-9.703, 2.161, 25.287], [-4.842, 4.779, 25.282]]}}, {"contact_face": "(001)", "contact_strains_percent": [2.4, -4.8], "area_angstrom2": 50.8, "formula": "C26Nb36O50Zn47", "electron_barrier_eV": -0.25, "hole_barrier_eV": 2.75, "interface_energy_J_per_m2": 0.12, "rough_electron_barriers_at_the_semiconductors_upper_and_lower_faces_from_the_field_in_its_middle_eV": [-0.44, -0.05], "k_mesh": [6, 4, 1], "largest_force_eV_per_angstrom": 0.059, "relaxation_settled": true, "thickest_mixed_layer_angstrom": 0.0, "contact_atoms": 62, "contact_atoms_over_3.6_angstrom_from_the_semiconductors": 38, "structure_from_the_learned_potential": {"lattice_angstrom": [[0.0, 5.226, 0.0], [-9.716, 0.0, 0.0], [-1.992, 2.346, 37.576]], "species": ["Nb", "Nb", "Nb", "Nb", "Nb", "Nb", "C", "C", "C", "C", "C", "C", "Nb", "Nb", "Nb", "Nb", "Nb", "Nb", "O", "O", "O", "O", "Zn", "Zn", "Zn", "Zn", "Zn", "O", "O", "O", "Zn", "O", "O", "O", "Zn", "Zn", "O", "Zn", "Zn", "Zn", "O", "O", "O", "O", "O", "Zn", "Zn", "Zn", "Zn", "O", "Zn", "O", "Zn", "O", "Zn", "O", "Zn", "O", "Zn", "O", "Zn", "O", "Zn", "O", "Zn", "O", "Zn", "O", "Zn", "O", "Zn", "O", "Zn", "O", "Zn", "O", "Zn", "O", "Zn", "O", "Zn", "O", "Zn", "O", "Zn", "O", "Zn", "O", "Zn", "O", "Zn", "O", "Zn", "O", "Zn", "O", "Zn", "Zn", "Zn", "O", "O", "O", "O", "O", "O", "Zn", "Zn", "Zn", "Zn", "Zn", "Zn", "O", "O", "O", "O", "Nb", "Nb", "Nb", "Nb", "Nb", "Nb", "C", "C", "C", "C", "C", "C", "Nb", "Nb", "Nb", "Nb", "Nb", "Nb", "C", "C", "C", "C", "Nb", "Nb", "Nb", "Nb", "Nb", "Nb", "C", "C", "C", "C", "C", "C", "Nb", "Nb", "Nb", "Nb", "Nb", "Nb", "C", "C", "C", "C"], "cartesian_positions_angstrom": [[-1.702, 0.356, -16.135], [-4.86, 0.259, -16.12], [-8.021, 0.363, -16.106], [-6.563, 2.994, -16.101], [-9.718, 2.888, -16.098], [-3.156, 2.985, -16.087], [-0.006, 1.19, -14.871], [-4.849, 3.8, -14.856], [-6.478, 1.171, -14.855], [-3.235, 1.178, -14.856], [-8.113, 3.793, -14.824], [-1.621, 3.799, -14.826], [-4.926, 2.01, -13.67], [-0.024, 4.708, -13.667], [-1.619, 1.978, -13.659], [-3.228, 4.701, -13.622], [-8.025, 1.996, -13.618], [-6.473, 4.585, -13.581], [-6.467, 2.822, -12.472], [-4.853, 0.265, -12.344], [-8.105, 0.246, -12.344], [-1.615, 0.282, -12.306], [-9.696, 2.872, -11.572], [-3.28, 2.853, -11.569], [-4.85, 5.147, -10.352], [-8.112, 5.144, -10.35], [-1.623, 5.148, -10.312], [-1.619, 3.126, -10.221], [-8.29, 3.168, -10.188], [-4.669, 3.172, -10.181], [-6.48, 2.572, -9.562], [-6.481, 0.576, -9.497], [-3.229, 0.543, -9.382], [-0.014, 0.54, -9.38], [-0.029, 2.466, -9.053], [-3.209, 2.469, -9.051], [-6.478, 3.2, -7.626], [-6.479, 5.191, -7.57], [-3.251, 5.188, -7.441], [-9.707, 5.186, -7.44], [-9.724, 3.223, -7.326], [-3.231, 3.225, -7.325], [-8.067, 0.609, -6.588], [-4.891, 0.611, -6.588], [-1.621, 0.606, -6.554], [-4.943, 2.595, -6.532], [-8.013, 2.594, -6.532], [-1.619, 2.568, -6.41], [-4.863, 0.007, -4.674], [-4.867, 3.248, -4.692], [-1.62, 0.011, -4.644], [-1.619, 3.269, -4.617], [-8.092, 0.007, -4.674], [-8.088, 3.248, -4.692], [-6.478, 2.62, -3.74], [-6.478, 0.64, -3.74], [-3.239, 2.62, -3.74], [-3.239, 0.64, -3.74], [0.0, 2.62, -3.74], [0.0, 0.64, -3.74], [-3.239, 0.008, -1.87], [-3.239, 3.253, -1.87], [0.0, 0.008, -1.87], [0.0, 3.253, -1.87], [-6.478, 0.008, -1.87], [-6.478, 3.253, -1.87], [-4.858, 2.62, -0.935], [-4.858, 0.64, -0.935], [-1.619, 2.62, -0.935], [-1.619, 0.64, -0.935], [-8.097, 2.62, -0.935], [-8.097, 0.64, -0.935], [-1.619, 0.008, 0.935], [-1.619, 3.253, 0.935], [-8.097, 0.008, 0.935], [-8.097, 3.253, 0.935], [-4.858, 0.008, 0.935], [-4.858, 3.253, 0.935], [-3.239, 2.62, 1.87], [-3.239, 0.64, 1.87], [0.0, 2.62, 1.87], [0.0, 0.64, 1.87], [-6.478, 2.62, 1.87], [-6.478, 0.64, 1.87], [0.0, 0.008, 3.74], [0.0, 3.253, 3.74], [-6.478, 0.008, 3.74], [-6.478, 3.253, 3.74], [-3.239, 0.008, 3.74], [-3.239, 3.253, 3.74], [-1.619, 2.62, 4.693], [-1.607, 0.633, 4.699], [-8.104, 2.647, 4.692], [-8.097, 0.674, 4.617], [-4.861, 2.637, 4.67], [-4.858, 0.671, 4.596], [-4.862, 5.152, 6.347], [-8.087, 5.191, 6.387], [-1.518, 5.179, 6.53], [-1.648, 3.197, 6.658], [-4.886, 3.192, 6.636], [-8.153, 3.242, 6.651], [-6.46, 0.68, 7.246], [-3.234, 0.534, 7.27], [-9.624, 0.663, 7.423], [-3.26, 2.467, 7.533], [-6.533, 2.643, 7.603], [-0.059, 2.646, 7.66], [-3.635, 4.837, 8.881], [-6.074, 5.248, 8.985], [-8.708, 0.268, 9.05], [-3.437, 2.813, 9.636], [-6.811, 2.733, 9.671], [-0.323, 2.841, 9.694], [-1.967, 0.232, 9.902], [-5.227, 3.694, 10.983], [-8.437, 3.634, 11.006], [-1.89, 3.681, 11.081], [-3.571, 1.167, 11.094], [-0.459, 1.143, 11.1], [-6.897, 1.159, 11.186], [-3.592, 4.555, 12.228], [-0.34, 4.548, 12.274], [-6.836, 4.539, 12.271], [-5.25, 1.967, 12.275], [-8.489, 1.96, 12.313], [-2.004, 1.925, 12.358], [-5.14, 0.143, 13.498], [-8.554, 0.136, 13.521], [-3.701, 2.774, 13.55], [-2.001, 0.217, 13.568], [-0.294, 2.761, 13.572], [-6.846, 2.883, 13.58], [-8.449, 3.652, 14.901], [-3.594, 1.034, 14.888], [-5.254, 3.662, 14.891], [-0.394, 1.025, 14.899], [-3.702, 4.534, 16.218], [-8.561, 1.921, 16.229], [-0.284, 4.531, 16.229], [-5.139, 1.922, 16.221], [-1.994, 1.808, 16.265], [-6.851, 4.421, 16.262], [-1.993, 0.124, 17.51], [-6.851, 2.739, 17.508], [-0.367, 2.734, 17.511], [-5.225, 0.126, 17.504], [-3.62, 2.738, 17.505], [-8.479, 0.124, 17.511], [-1.994, 3.666, 18.757], [-6.852, 1.056, 18.753], [-0.285, 0.942, 18.793], [-5.142, 3.555, 18.784], [-3.703, 0.941, 18.789], [-8.564, 3.555, 18.793], [-8.45, 1.828, 20.118], [-3.592, 4.44, 20.118], [-5.259, 1.821, 20.114], [-0.401, 4.44, 20.122]]}, "structure_relaxed_in_r2scan": {"lattice_angstrom": [[0.0, 5.226, 0.0], [-9.716, 0.0, 0.0], [-1.993, 2.354, 37.578]], "species": ["Nb", "Nb", "Nb", "Nb", "Nb", "Nb", "C", "C", "C", "C", "C", "C", "Nb", "Nb", "Nb", "Nb", "Nb", "Nb", "O", "O", "O", "O", "Zn", "Zn", "Zn", "Zn", "Zn", "O", "O", "O", "Zn", "O", "O", "O", "Zn", "Zn", "O", "Zn", "Zn", "Zn", "O", "O", "O", "O", "O", "Zn", "Zn", "Zn", "Zn", "O", "Zn", "O", "Zn", "O", "Zn", "O", "Zn", "O", "Zn", "O", "Zn", "O", "Zn", "O", "Zn", "O", "Zn", "O", "Zn", "O", "Zn", "O", "Zn", "O", "Zn", "O", "Zn", "O", "Zn", "O", "Zn", "O", "Zn", "O", "Zn", "O", "Zn", "O", "Zn", "O", "Zn", "O", "Zn", "O", "Zn", "O", "Zn", "Zn", "Zn", "O", "O", "O", "O", "O", "O", "Zn", "Zn", "Zn", "Zn", "Zn", "Zn", "O", "O", "O", "O", "Nb", "Nb", "Nb", "Nb", "Nb", "Nb", "C", "C", "C", "C", "C", "C", "Nb", "Nb", "Nb", "Nb", "Nb", "Nb", "C", "C", "C", "C", "Nb", "Nb", "Nb", "Nb", "Nb", "Nb", "C", "C", "C", "C", "C", "C", "Nb", "Nb", "Nb", "Nb", "Nb", "Nb", "C", "C", "C", "C"], "cartesian_positions_angstrom": [[-1.717, 0.39, -16.146], [-4.856, 0.256, -16.139], [-7.984, 0.376, -16.105], [-6.57, 2.998, -16.131], [-9.711, 2.879, -16.112], [-3.147, 3.005, -16.077], [0.008, 1.195, -14.917], [-4.847, 3.805, -14.857], [-6.458, 1.196, -14.908], [-3.256, 1.206, -14.896], [-8.135, 3.806, -14.833], [-1.606, 3.798, -14.812], [-4.945, 1.992, -13.721], [-0.05, 4.767, -13.694], [-1.617, 1.932, -13.671], [-3.223, 4.767, -13.622], [-8.005, 2.011, -13.656], [-6.476, 4.656, -13.607], [-6.461, 2.882, -12.516], [-4.898, 0.275, -12.342], [-8.093, 0.216, -12.361], [-1.612, 0.224, -12.258], [-9.715, 2.877, -11.594], [-3.277, 2.872, -11.596], [-4.853, 5.156, -10.365], [-8.111, 5.151, -10.378], [-1.62, 5.144, -10.286], [-1.613, 3.136, -10.191], [-8.3, 3.181, -10.199], [-4.659, 3.186, -10.186], [-6.481, 2.584, -9.61], [-6.485, 0.587, -9.5], [-3.238, 0.553, -9.371], [-0.002, 0.548, -9.37], [-0.025, 2.479, -9.051], [-3.202, 2.484, -9.053], [-6.479, 3.205, -7.637], [-6.48, 5.194, -7.59], [-3.254, 5.189, -7.448], [-9.702, 5.187, -7.449], [-9.722, 3.228, -7.31], [-3.232, 3.23, -7.31], [-8.063, 0.613, -6.584], [-4.895, 0.613, -6.586], [-1.62, 0.608, -6.552], [-4.949, 2.599, -6.542], [-8.006, 2.598, -6.539], [-1.619, 2.571, -6.41], [-4.864, 0.007, -4.683], [-4.868, 3.248, -4.689], [-1.619, 0.01, -4.651], [-1.619, 3.27, -4.609], [-8.091, 0.007, -4.682], [-8.087, 3.248, -4.688], [-6.478, 2.62, -3.74], [-6.478, 0.64, -3.74], [-3.239, 2.62, -3.74], [-3.239, 0.64, -3.74], [0.0, 2.62, -3.74], [0.0, 0.64, -3.74], [-3.239, 0.008, -1.87], [-3.239, 3.253, -1.87], [0.0, 0.008, -1.87], [0.0, 3.253, -1.87], [-6.478, 0.008, -1.87], [-6.478, 3.253, -1.87], [-4.858, 2.62, -0.935], [-4.858, 0.64, -0.935], [-1.619, 2.62, -0.935], [-1.619, 0.64, -0.935], [-8.097, 2.62, -0.935], [-8.097, 0.64, -0.935], [-1.619, 0.008, 0.935], [-1.619, 3.253, 0.935], [-8.097, 0.008, 0.935], [-8.097, 3.253, 0.935], [-4.858, 0.008, 0.935], [-4.858, 3.253, 0.935], [-3.239, 2.62, 1.87], [-3.239, 0.64, 1.87], [0.0, 2.62, 1.87], [0.0, 0.64, 1.87], [-6.478, 2.62, 1.87], [-6.478, 0.64, 1.87], [0.0, 0.008, 3.74], [0.0, 3.253, 3.74], [-6.478, 0.008, 3.74], [-6.478, 3.253, 3.74], [-3.239, 0.008, 3.74], [-3.239, 3.253, 3.74], [-1.62, 2.619, 4.708], [-1.608, 0.634, 4.696], [-8.105, 2.643, 4.701], [-8.096, 0.674, 4.607], [-4.859, 2.634, 4.688], [-4.857, 0.668, 4.594], [-4.849, 5.161, 6.362], [-8.097, 5.191, 6.386], [-1.541, 5.195, 6.55], [-1.661, 3.214, 6.652], [-4.89, 3.198, 6.64], [-8.166, 3.241, 6.646], [-6.464, 0.666, 7.239], [-3.244, 0.562, 7.304], [-9.624, 0.671, 7.426], [-3.264, 2.491, 7.566], [-6.542, 2.613, 7.578], [-0.077, 2.653, 7.662], [-3.667, 4.874, 8.938], [-6.131, 5.18, 8.975], [-8.75, 0.258, 9.062], [-3.403, 2.866, 9.635], [-6.819, 2.7, 9.63], [-0.323, 2.913, 9.678], [-1.954, 0.216, 9.914], [-5.248, 3.688, 11.004], [-8.408, 3.613, 11.005], [-1.856, 3.651, 11.091], [-3.551, 1.199, 11.133], [-0.484, 1.184, 11.115], [-6.873, 1.181, 11.189], [-3.572, 4.588, 12.228], [-0.342, 4.574, 12.261], [-6.835, 4.583, 12.289], [-5.242, 1.96, 12.295], [-8.484, 1.95, 12.317], [-2.007, 1.963, 12.398], [-5.145, 0.155, 13.535], [-8.556, 0.142, 13.518], [-3.703, 2.79, 13.539], [-1.996, 0.274, 13.586], [-0.268, 2.773, 13.569], [-6.832, 2.9, 13.584], [-8.43, 3.664, 14.895], [-3.583, 1.062, 14.901], [-5.247, 3.669, 14.888], [-0.385, 1.052, 14.908], [-3.719, 4.546, 16.217], [-8.569, 1.927, 16.23], [-0.261, 4.546, 16.22], [-5.135, 1.924, 16.206], [-1.991, 1.811, 16.273], [-6.848, 4.422, 16.276], [-1.99, 0.143, 17.505], [-6.844, 2.752, 17.506], [-0.378, 2.752, 17.504], [-5.233, 0.134, 17.506], [-3.606, 2.753, 17.496], [-8.459, 0.139, 17.504], [-1.979, 3.7, 18.735], [-6.843, 1.078, 18.736], [-0.264, 0.963, 18.786], [-5.117, 3.565, 18.782], [-3.706, 0.954, 18.792], [-8.567, 3.581, 18.786], [-8.44, 1.842, 20.109], [-3.588, 4.448, 20.102], [-5.262, 1.838, 20.11], [-0.404, 4.449, 20.104]]}}], "notes_on_the_results": {"notes": ["in cells 1 and 3 the two interfaces together hold much more O than the semiconductor's formula gives, as the search could add and remove atoms; a real contact with less O to draw on could have another barrier", "at electron barriers under 0.37 eV the Fermi level is inside r²SCAN's own conduction band, whose electrons may hold the barrier up", "a negative interface energy may mean that the two crystals gain by reacting, or may come from where a free chemical potential was put in its range. The barrier is that of the arrangements found, and another search could give a different one", "the search could add or remove atoms at the chemical potentials given, as if from a reservoir, and the interface energy includes what that gained; had the two crystals been their only source, with pure elements left over, the same cells would give 1.45 J/m², or less if those elements reacted in turn"]}, "run_times": ["structure search with the learned potential PET-MAD, 5 runs (157 to 197 atoms): 434 to 1,009 s each on 16 vCPUs (AMD EPYC, Intel Xeon).", "r²SCAN relaxation in our DFT code, 4 runs (159 to 197 atoms): 279 to 512 s each on 16 vCPUs (Intel Xeon).", "r²SCAN single point in our DFT code (197 atoms): 1,340 s on 16 vCPUs (Intel Xeon).", "r²SCAN single point in our DFT code, 3 runs (159 to 170 atoms): 245 to 712 s each on 16 vCPUs (Intel Xeon)."]}